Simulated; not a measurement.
{"formula": "Hf2Ni2GaBi", "space_group": "I-42d", "property": "spin–orbit splittings at the band edges", "method": {"name": "r²SCAN with spin–orbit coupling", "program": "dft", "known_error": "In our tests on 11 semiconductors with no atom heavier than tellurium, r²SCAN's split-off energies were typically 5% under the measured ones (in Carrier and Wei, arXiv:cond-mat/0403409), while its gaps are usually too narrow, and its spin splittings have had only one test against measurement (Sakano et al., arXiv:1205.3005)."}, "notes": ["The bands, and so the gap, were made self-consistent with spin–orbit coupling, with no atom moved.", "Coordinates of k are in the reciprocal axes of the conventional cell.", "The remaining notes are on the crystal's structure and ground state.", "Without spin–orbit coupling, the gap in r²SCAN of a compound of Pb, Bi or Po can be far wider than the real one, as it is in PbTe and Bi₂Te₃."], "structure": {"cell": {"a": 6.039, "c": 12.025}, "sites": [["Hf", "8c", 0, 0, 0.2408], ["Ni", "8d", 0.2415, 0.25, 0.125], ["Ga", "4a", 0, 0, 0], ["Bi", "4b", 0, 0, 0.5]], "relaxed_in": "r²SCAN", "starting_structure": "a calculated one from the Open Quantum Materials Database"}, "values": {"r²SCAN_gap_without_the_coupling_eV": 0.47, "r²SCAN_gap_with_the_coupling_eV": 0.43, "valence_top_at": "near k = (0.01, 0.01, 0)", "conduction_bottom_at": "near k = (0.01, 0.01, 0)", "valence_spin_splitting_meV": 4, "valence_spin_splitting_coefficient_α_eV_Å": 0.13, "conduction_spin_splitting_meV": 6, "conduction_spin_splitting_coefficient_α_eV_Å": 0.18}, "ground_state": {"method": "r²SCAN", "program": "dft", "energy_above_hull_meV_per_atom": 0, "magnetic_order": "none"}, "notes_on_the_results": {"notes": ["Without the coupling, the valence edge at Γ has three levels within 9.8 meV. With it, the second pair of levels there lies 73 meV lower than the first, and the third 76 meV lower. The closest fit to one threefold level has a split-off energy of 74 meV, with the reverse of the coupling's sign in p orbitals. That doesn't count as a value, since without the coupling another level lies 625 meV lower, and the coupling here may be strong enough to mingle the two.", "Without the coupling, the conduction edge isn't a threefold level that lies clear of the other bands, so it gets no split-off energy.", "Spins at the valence edge: the band's two branches lie 4.4 meV apart. The edge lies 0.015 Å⁻¹ from Γ, where time reversal makes them meet, and under 1 meV higher than the band there. Near Γ they part by 2αk, with a linear coefficient α of 0.13 eV Å across [0 0 1] and next to nothing along it. The spins turn the opposite way to k as k goes round the point, in Dresselhaus's pattern. Their component along any one axis makes up at most 50% of their squared length, with each direction of k weighted by its splitting squared. Rashba's pattern makes up 0% of the spins' squared length, with the same weights.", "Spins at the conduction edge: the band's two branches lie 5.6 meV apart. The edge lies 0.015 Å⁻¹ from Γ, where time reversal makes them meet, and under 1 meV lower than the band there. Near Γ they part by 2αk, with a linear coefficient α of 0.18 eV Å across [0 0 1] and next to nothing along it. The spins turn the opposite way to k as k goes round the point, in Dresselhaus's pattern. Their component along any one axis makes up at most 50% of their squared length, with each direction of k weighted by its splitting squared. Rashba's pattern makes up 0% of the spins' squared length, with the same weights."]}, "run_times": {"this_property": ["r²SCAN+SOC single point with band energies (12 atoms, 75 k-points, with a search for the band edges over many further k-points): 70 s on 16 vCPUs (Intel Xeon)."]}}